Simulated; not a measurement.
{"formula": "TiSb2", "space_group": "I4/mcm", "property": "phonon-limited electrical resistivity", "method": {"name": "Harmonic phonons and their coupling to the electrons by linear response in r²SCAN, without spin–orbit coupling, and then the Boltzmann equation, whose result our own script scales to the converged plasma energy", "program": "dft", "known_error": "In our tests it gave 0.35 to 1.6 times the measured resistivities of 37 compounds, and typically 0.85 times."}, "notes": ["The mesh of phonons stands for a supercell 11 Å wide. The electrons' smearing of 0.4 eV, with which the phonons were calculated, can hide a weak charge-density wave. For the sums over the Fermi surface, the phonons and their coupling were interpolated onto a much denser mesh.", "The resistivity that is given without an axis is the inverse of the conductivity's mean over directions, the mean free path is a mean too, and the plasma energy a root mean square.", "In our tests on 20 superconductors, λ in r²SCAN was typically 1.5 times the value inferred from experiment."], "caution": "Some of these results are doubtful; see the notes after them.", "values": {"resistivity_300K_microohm_cm": 51, "resistivity_by_axis_300K_microohm_cm": {"a": 56, "c": 43}, "resistivity_rise_300K_percent_per_K": 0.36, "resistivity_77K_microohm_cm": 8.2, "resistivity_of_8nm_wire_along_best_of_three_axes_300K_microohm_cm": 100, "current_weighted_mean_free_path_300K_nm": 16, "drude_lifetime_300K_fs": 38, "electronic_thermal_conductivity_by_wiedemann_franz_300K_W_per_m_K": 14, "plasma_energy_eV": 1.6, "plasma_energy_by_axis_eV": {"a": 1.5, "c": 1.7}, "root_mean_square_fermi_speed_1e6_m_per_s": 0.38, "states_of_both_spins_at_fermi_level_per_eV_per_atom": 0.15, "electron_phonon_coupling_lambda": 0.1, "transport_electron_phonon_coupling": 0.1, "phonon_energy_below_which_half_of_the_transport_coupling_lies_meV": 14, "phonon_energy_below_which_half_of_the_resistivity_at_77K_lies_meV": 12}, "structure": {"cell": {"a": 6.695, "c": 5.804}, "sites": [["Ti", "4a", 0, 0, 0.25], ["Sb", "8h", 0.1518, 0.6518, 0]], "relaxed_in": "r²SCAN", "starting_structure": "a measured one from the Crystallography Open Database"}, "ground_state": {"method": "r²SCAN", "program": "dft", "energy_above_hull_meV_per_atom": 0, "magnetic_order": "none"}, "notes_on_the_results": {"notes": ["The density of states is averaged over much less than 0.1 eV, and a mean over that range differs from it.", "In μΩ cm, the resistivity is 1207 times the transport coupling, λ_tr, over the square of the plasma energy in eV, times 0.96 for how fully 300 K excites the phonons, and times 1.09 for the rest: the current favours the states that scatter least, and the bands change within kT of the Fermi level. The rise with temperature and the value at 77 K are by Ziman's formula, which at 77 K lay 10 to 80% above the full Boltzmann equation in our tests.", "The wire is a square one along c, the best of three directions at right angles, whose walls scatter every electron diffusely. Wires in other directions may differ: in our two tests on cubic metals, they gave up to 7% more in NiAl, and about twice as much in ReO₃.", "The mean free path isn't scaled to the converged plasma energy, and its convergence with the mesh for the Fermi surface wasn't checked. With an eighth of the points on the mesh for the Fermi surface, the resistivity comes out within 1%, and the wire's differs by under 1%. The density of states on the mesh for the Fermi surface is 7% below the converged one, so λ is probably about as much too low. The figure that is given for the states at the Fermi level is the converged one, and not the mesh's. There were 2 runs, in which the phonons' mesh, the k-points and the Fermi surface's mesh stood for supercells of the following widths. At 11, 33 and 89 Å, the Fermi surface wasn't well resolved, and λ was 0.096. The run at 11, 33 and 122 Å gave this result. The phonons' own mesh wasn't refined.", "The remaining notes are on the crystal's structure and ground state.", "Learned potentials relaxed some other structures of this formula and put them higher, and DFT didn't calculate them, so one may still be lower."]}, "run_times": {"this_property": ["r²SCAN single point, 2 runs (6 atoms): 3 s (4×4×4 k-mesh) and 9 s (9×9×9 k-mesh) on 4 vCPUs.", "r²SCAN relaxation (6 atoms, 7×7×7 k-mesh, 2 steps): 5 s on 4 vCPUs (Intel Xeon 6975P-C).", "r²SCAN DFPT electron–phonon coupling with its ground state, Boltzmann resistivity and Eliashberg equations (6 atoms, 6×6×6 k-mesh, 2×2×2 q-mesh, 16×16×16 fine k- and q-mesh): 13 min on 16 vCPUs (AMD EPYC).", "r²SCAN DFPT electron–phonon coupling with its ground state, Boltzmann resistivity and Eliashberg equations (6 atoms, 6×6×6 k-mesh, 2×2×2 q-mesh, 22×22×22 fine k- and q-mesh): 14 min on 60 vCPUs (Intel Xeon).", "Together these used 17 vCPU-hours."]}}